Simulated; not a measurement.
{"molecule": "Y(SMe)3", "what": "How tris(methanethiolato)yttrium ionises, takes up an electron and breaks into ions, in the gas", "formula": "C3H9S3Y", "ligands": {"SMe": "methanethiolato"}, "about": "Each species is calculated as one molecule in vacuum, in its lowest form found. Molecules are chosen to fill series, and some have never been made.", "series": ["The ions of M(SMe)3, in the gas", "The ions of YX3, in the gas", "The ions of YCl₃₋ₙ(SMe)ₙ, in the gas", "Ions by the loss of SMe from M(SMe)3, in the gas", "Ions by the loss of X from YX3, in the gas"], "method": {"program": "PySCF 2.15.1, with density fitting. Our own code converges most of its orbitals, by direct minimisation, moves the atoms, and does some of its sums in a faster order.", "structures": "Relaxed in ωB97X-D3(BJ) and def2-TZVP (def2-SVP on C and H past 12 atoms), with core potentials beyond Kr, and with diffuse s and p functions for an anion. Differences of its forces gave the harmonic vibrations. Hirshfeld's charges and spins rest on spherical, spin-restricted Hartree–Fock atoms in their ground configurations, with fractional fillings.", "search": "A neutral's shapes, conformers and spins were searched with the learned potential OrbMol-v2, and then with DFT. Each ion was relaxed in its likely spins, first in def2-SVP, from the neutral's structure, from forms that the potential proposed and, with up to 8 atoms, from stretched and bent ones. SMe⁺ also started with a hydrogen moved on to the radical's N, O or S. An ion is given in the lowest form that any start reached, even if its bonds changed. Other isomers weren't searched for, and may lie lower. For Y(SMe)3⁺, a low form with other bonds that the search had passed over was then tried in ωB97M-V. Whatever its spin, such a further form is given only if, with the shared terms, it's over 0.05 eV below the first in ωB97M-V, and below it in another functional too.", "energies": "Differences of single points on those structures, with all electrons and scalar relativity (X2C), in x2c-TZVPPall with diffuse s, p and d functions (on H, x2c-TZVPall with a diffuse s). Each electronic state is the lowest found in ωB97X-D3(BJ), and the other methods start from it. Open shells are unrestricted, and so is a singlet where that was found to lower it. The main method is ωB97M-V, whose VV10 term is added after convergence, and B2GP-PLYP is a double hybrid. Each species has the spin that is lowest in ωB97M-V, unless all three other functionals put another lower. PBE0, and r²SCAN more so, tend to spread a hole or an extra electron too widely, which makes such ions too stable. An anion counts only if it holds its electron, in ωB97M-V and at its own structure, since the energy of one that doesn't depends on the basis.", "CCSD(T)": "On BHandHLYP's determinant of the same state, in x2c-QZVPPall with diffuse s to f functions (on H, x2c-TZVPPall with diffuse s and p). The empty orbitals are cut to the natural ones with fillings over about 10⁻⁴, and MP2 adds the rest. The valence is correlated, with the outer core of groups 1 to 12 and the filled d shell of groups 13 and 14. It isn't extrapolated to a complete basis.", "shared_terms": "Every method's value includes the same spin–orbit shift, from two-component X2C with Boettger's screening, in a split-valence basis, with 30% exact and 70% non-collinear Slater exchange, whose spin part is scaled where a transition metal's spin would otherwise change. In tests that scaling itself lowered a state by up to 0.14 eV (2% of an ionisation energy), and which states had it isn't recorded. The shift can also miss much of a degenerate level's lowering, which matters most in small radicals of heavy metals. Adiabatic values and thresholds are for 0 K, with the same unscaled zero-point energies. Vertical ones have none. An affinity is positive where the anion lies below the neutral.", "neutrals_whose_search_was_refined_in_PBE0-D3(BJ)_in_dft": ["Y(SMe)3", "Y(SMe)2", "SMe"]}, "checks_against_measurements": ["On 24 measured vertical ionisation energies of transition metals' compounds (d⁰ and d¹⁰ halides and oxides, metallocenes and two carbonyls), ωB97M-V is off by a mean of 0.22 eV (2.3%), which passes the limit of 5% that was set beforehand, as do its trends. It had no case like this one, so this counts as unchecked.", "On 23 measured adiabatic ionisation energies of transition metals' compounds (small oxides, carbonyls, Cp compounds and three monofluorides), ωB97M-V is off by a mean of 0.22 eV (2.9%), which passes the limit of 5% that was set beforehand, as do its trends. It had no case like this one, so this counts as unchecked.", "On 36 measured adiabatic electron affinities of transition metals' compounds (mostly oxides and carbonyls, with only two halides), ωB97M-V is off by a mean of 0.20 eV (9.8%), which passes the limit of 12% that was set beforehand, as do its trends. It had no case like this one, so this counts as unchecked.", "On 14 measured vertical detachment energies (two thirds of them of metal halides' closed-shell anions), ωB97M-V is off by a mean of 0.13 eV (2.7%), but that is too few to judge. It gave no value for 1 more. Its mean signed error is -2.0%, and its largest is 0.22 eV. Its differences between related molecules are 17% off, and 5 of the 5 that are clearly not zero have the right sign. The other methods' mean errors are PBE0-D3(BJ) 11.1% on 14, r²SCAN-D4 15.0% on 14, B2GP-PLYP-D3(BJ) 5.4% on 14, CCSD(T) 1.2% on 14.", "On 16 measured thresholds of dissociative ionisation (of halomethanes, three hydrides and three carbonyls), ωB97M-V is off by a mean of 0.25 eV (2.1%), which passes the limit of 3% that was set beforehand, as do its trends. It had no case like this one, so this counts as unchecked.", "Vertical affinities and the other thresholds have no check of their own."], "check_of_the_search": "120 of these molecules, of up to 25 atoms, were drawn at random and calculated again from other starts, with twice the search. Of 63 main-group ones, 59 kept their ionisation energies and adiabatic affinity within 0.05 eV (about 0.5% of an ionisation energy), and in 1 a value changed by over 0.2 eV or only one search found the ion. Of 57 with a transition metal, 54 kept their ionisation energies and adiabatic affinity within 0.05 eV (about 0.5% of an ionisation energy), and in none a value changed by over 0.2 eV or only one search found the ion.", "check_in_a_second_code": "Psi4 1.11 repeated ωB97M-V's single points for 56 small molecules drawn at random, from its own first guess and with no search for the electronic state. Of 99 adiabatic ionisation energies and affinities, 88 agree within 0.02 eV (about 0.2% of an ionisation energy, or 1% of an affinity), and 9 differ by over 0.1 eV. In 8 of those Psi4's total energies are the higher, as they would be if it stopped in a higher state. The median difference is 0.3 meV. ", "ionisation": {"vertical_ionisation_energy": {"eV": {"ωB97M-V": 8.87, "PBE0-D3(BJ)": 8.29, "r²SCAN-D4": 8.01, "B2GP-PLYP-D3(BJ)": 8.81, "CCSD(T)": 8.85}, "agreement": "They agree on its sign, and span 0.86 eV (10% of ωB97M-V's).", "of_which_eV": {"spin–orbit": 0.0}}, "adiabatic_ionisation_energy": {"eV": {"ωB97M-V": 8.01, "PBE0-D3(BJ)": 7.81, "r²SCAN-D4": 7.74, "B2GP-PLYP-D3(BJ)": 7.94, "CCSD(T)": 8.1}, "agreement": "They agree on its sign, and span 0.36 eV (4% of ωB97M-V's).", "of_which_eV": {"zero-point": 0.0, "spin–orbit": 0.0}}, "the_ion's_relaxation_from_the_neutral's_structure_in_ωB97M-V_eV": -0.86, "the_orbital_that_is_emptied_in_ωB97M-V": {"percent_on": {"S 3p": 86, "H 1s": 6, "Y 4d": 5}, "rms_radius_Å": 1.9, "without_that_electron_it_is_a": "doublet"}}, "attachment": {"vertical_electron_affinity": {"eV": {"ωB97M-V": 0.75, "PBE0-D3(BJ)": 0.84, "r²SCAN-D4": 0.9, "B2GP-PLYP-D3(BJ)": 0.82, "CCSD(T)": 0.87}, "agreement": "They agree on its sign, and span 0.15 eV (20% of ωB97M-V's).", "of_which_eV": {"spin–orbit": 0.0}}, "adiabatic_electron_affinity": {"eV": {"ωB97M-V": 0.9, "PBE0-D3(BJ)": 0.97, "r²SCAN-D4": 1.02, "B2GP-PLYP-D3(BJ)": 0.98, "CCSD(T)": 1.07}, "agreement": "They agree on its sign, and span 0.17 eV (19% of ωB97M-V's).", "of_which_eV": {"zero-point": 0.03, "spin–orbit": 0.0}}, "anion's_vertical_detachment_energy": {"eV": {"ωB97M-V": 1.06, "PBE0-D3(BJ)": 1.14, "r²SCAN-D4": 1.14, "B2GP-PLYP-D3(BJ)": 1.13, "CCSD(T)": 1.22}, "agreement": "They agree on its sign, and span 0.16 eV (15% of ωB97M-V's).", "of_which_eV": {"spin–orbit": 0.0}}, "the_ion's_relaxation_from_the_neutral's_structure_in_ωB97M-V_eV": -0.13, "the_extra_electron's_orbital_in_the_relaxed_anion_in_ωB97M-V": {"percent_on": {"Y 5s": 38, "Y 4d": 35, "beyond the free atoms' filled and partly filled shells": 22}, "rms_radius_Å": 2.3, "without_that_electron_it_is_a": "singlet"}}, "breaking": {"a_threshold_is": "The least energy that an electron has to bring, for two parts at rest in their lowest forms. An ion can appear later than that, since no barrier or rate of breaking is calculated, and attachment happens only at the molecule's resonances, which aren't calculated either. A negative threshold means that the step gives out energy. To break a bond into neutrals or an ion pair, an electron usually has to excite the molecule first, which can take several eV more than the energy given. Only the breaks that are listed were calculated, and another, such as one within a ligand or the loss of H2 or HX, may need less.", "breaks": [{"parts": [{"species": "Y(SMe)2", "name": "bis(methanethiolato)yttrium", "spins": {"Y(SMe)2": "doublet", "Y(SMe)2⁺": "singlet", "Y(SMe)2⁻": "singlet"}, "in_ωB97M-V_eV": {"adiabatic ionisation energy": 5.72, "adiabatic electron affinity, to Y(SMe)2⁻ (rearranged)": 1.09}, "notes": ["Y(SMe)2 has 1 further Y–H contact at a bonding distance (2.52 Å).", "Y(SMe)2⁻ has 1 stretched or broken Y–H bond (3.16 Å).", "In the search's def2-SVP, the lowest form with the neutral's bonds is a triplet 0.6 eV higher, which may not be a minimum."]}, {"species": "SMe", "name": "methanethiyl radical", "spins": {"SMe": "doublet", "SMe⁺": "singlet", "SMe⁻": "singlet"}, "in_ωB97M-V_eV": {"adiabatic ionisation energy, to SMe⁺ (rearranged)": 7.86, "adiabatic electron affinity": 1.8}, "notes": ["SMe⁺ has 1 stretched or broken C–H bond (2.25 Å) and 1 new S–H contact at a bonding distance (1.35 Å).", "In the search's def2-SVP, the lowest form with the neutral's bonds is a triplet 1.2 eV higher, which may not be a minimum."]}], "thresholds": [{"bond dissociation energy at 0 K": "Y(SMe)3 → Y(SMe)2 + SMe", "eV": {"ωB97M-V": 3.87, "PBE0-D3(BJ)": 3.8, "r²SCAN-D4": 3.79, "B2GP-PLYP-D3(BJ)": 3.89, "CCSD(T)": 3.88}, "agreement": "They agree on its sign, and span 0.10 eV (3% of ωB97M-V's).", "of_which_eV": {"zero-point": -0.1, "spin–orbit": -0.01}}, {"dissociative ionisation": "e⁻ + Y(SMe)3 → Y(SMe)2⁺ + SMe + 2 e⁻", "eV": {"ωB97M-V": 9.59, "PBE0-D3(BJ)": 9.53, "r²SCAN-D4": 9.47, "B2GP-PLYP-D3(BJ)": 9.66, "CCSD(T)": 9.7}, "agreement": "They agree on its sign, and span 0.23 eV (2% of ωB97M-V's).", "of_which_eV": {"zero-point": -0.09, "spin–orbit": -0.01}, "dissociation_energy_of_Y(SMe)3⁺_into_these_in_ωB97M-V_eV": 1.58}, {"dissociative ionisation": "e⁻ + Y(SMe)3 → Y(SMe)2 + SMe⁺ (rearranged) + 2 e⁻", "eV": {"ωB97M-V": 11.73, "PBE0-D3(BJ)": 11.81, "r²SCAN-D4": 11.77, "B2GP-PLYP-D3(BJ)": 11.8, "CCSD(T)": 11.75}, "agreement": "They agree on its sign, and span 0.08 eV (1% of ωB97M-V's).", "of_which_eV": {"zero-point": -0.11, "spin–orbit": 0.0}, "dissociation_energy_of_Y(SMe)3⁺_into_these_in_ωB97M-V_eV": 3.72}, {"dissociative attachment": "e⁻ + Y(SMe)3 → Y(SMe)2⁻ (rearranged) + SMe", "eV": {"ωB97M-V": 2.78, "PBE0-D3(BJ)": 2.84, "r²SCAN-D4": 2.96, "B2GP-PLYP-D3(BJ)": 2.76, "CCSD(T)": 2.6}, "agreement": "They agree on its sign, and span 0.36 eV (13% of ωB97M-V's).", "of_which_eV": {"zero-point": -0.1, "spin–orbit": -0.02}, "dissociation_energy_of_Y(SMe)3⁻_into_these_in_ωB97M-V_eV": 3.69}, {"dissociative attachment": "e⁻ + Y(SMe)3 → Y(SMe)2 + SMe⁻", "eV": {"ωB97M-V": 2.07, "PBE0-D3(BJ)": 2.11, "r²SCAN-D4": 2.09, "B2GP-PLYP-D3(BJ)": 2.17, "CCSD(T)": 2.07}, "agreement": "They agree on its sign, and span 0.10 eV (5% of ωB97M-V's).", "of_which_eV": {"zero-point": -0.09, "spin–orbit": 0.0}, "dissociation_energy_of_Y(SMe)3⁻_into_these_in_ωB97M-V_eV": 2.98}, {"ion pair": "e⁻ + Y(SMe)3 → Y(SMe)2⁺ + SMe⁻ + e⁻", "eV": {"ωB97M-V": 7.79, "PBE0-D3(BJ)": 7.84, "r²SCAN-D4": 7.77, "B2GP-PLYP-D3(BJ)": 7.93, "CCSD(T)": 7.89}, "agreement": "They agree on its sign, and span 0.16 eV (2% of ωB97M-V's).", "of_which_eV": {"zero-point": -0.07, "spin–orbit": 0.0}}]}], "notes": ["In ωB97M-V the lowest dissociative ionisation here is e⁻ + Y(SMe)3 → Y(SMe)2⁺ + SMe + 2 e⁻, at 9.59 eV. It's the lowest in the other methods too.", "In ωB97M-V the lowest dissociative attachment here is e⁻ + Y(SMe)3 → Y(SMe)2 + SMe⁻, at 2.07 eV. It's the lowest in the other methods too."]}, "structures": [{"species": "Y(SMe)3", "spin": "singlet", "in_ωB97X-D3(BJ)": {"parts": [{"part": "Y", "count": 1, "Hirshfeld_charge_e": 0.68}, {"part": "SMe", "count": 3, "distances_Å": {"Y–S": 2.518}, "Hirshfeld_charge_e": -0.23}], "angles_degrees": {"S–Y–S": [120]}, "zero_point_energy_eV": 3.188, "atoms_Å": "Y 0.000 0.000 0.000; C -1.383 0.898 2.621; S 0.373 0.444 2.451; H -1.952 0.835 1.673; H -1.877 0.228 3.337; H -1.469 1.932 2.979; C -1.626 -0.170 -2.633; S -2.281 0.342 -1.012; H -0.548 -0.424 -2.616; H -2.162 -1.059 -2.991; H -1.754 0.642 -3.361; C 3.019 -0.716 0.006; S 1.916 -0.770 -1.442; H 3.436 -1.713 0.198; H 2.516 -0.389 0.936; H 3.843 -0.013 -0.178"}}, {"species": "Y(SMe)3⁺", "spin": "doublet", "⟨S²⟩_in_ωB97M-V": 0.76, "starts_relaxed": {"by the learned potential": 28, "by DFT": 3}, "in_ωB97X-D3(BJ)": {"parts": [{"part": "Y", "count": 1, "Hirshfeld_charge_e": 0.76, "Hirshfeld_spin": 0.01}, {"part": "SMe", "count": 1, "distances_Å": {"Y–S": 2.543}, "Hirshfeld_charge_e": 0.15, "Hirshfeld_spin": 0.48}, {"part": "SMe", "count": 1, "distances_Å": {"Y–S": 2.568}, "Hirshfeld_charge_e": 0.14, "Hirshfeld_spin": 0.52}, {"part": "SMe", "count": 1, "distances_Å": {"Y–S": 2.454}, "Hirshfeld_charge_e": -0.05, "Hirshfeld_spin": 0.0}], "angles_degrees": {"S–Y–S": [68, 117, 131]}, "zero_point_energy_eV": 3.186, "atoms_Å": "Y 0.000 0.000 0.000; C -1.507 0.246 2.470; S -1.683 -1.236 1.451; H -0.699 0.955 2.155; H -2.442 0.823 2.484; H -1.248 -0.054 3.495; C -1.991 -0.971 -1.833; S -2.424 0.407 -0.745; H -0.949 -1.363 -1.730; H -2.658 -1.821 -1.641; H -2.100 -0.645 -2.877; C 2.589 -0.929 0.543; S 1.784 -1.331 -1.034; H 2.821 -1.845 1.104; H 1.974 -0.311 1.261; H 3.510 -0.353 0.383"}}, {"species": "Y(SMe)3⁻", "spin": "doublet", "⟨S²⟩_in_ωB97M-V": 0.75, "starts_relaxed": {"by the learned potential": 28, "by DFT": 3}, "in_ωB97X-D3(BJ)": {"parts": [{"part": "Y", "count": 1, "Hirshfeld_charge_e": 0.11, "Hirshfeld_spin": 0.86}, {"part": "SMe", "count": 3, "distances_Å": {"Y–S": 2.58}, "Hirshfeld_charge_e": -0.37, "Hirshfeld_spin": 0.05}], "angles_degrees": {"S–Y–S": [112]}, "zero_point_energy_eV": 3.159, "atoms_Å": "Y 0.000 0.000 0.000; C -1.387 0.699 2.665; S 0.172 -0.238 2.563; H -1.731 1.102 1.691; H -2.199 0.063 3.048; H -1.267 1.565 3.332; C -1.724 -0.390 -2.516; S -2.425 -0.263 -0.839; H -0.634 -0.194 -2.560; H -1.881 -1.398 -2.929; H -2.197 0.347 -3.182; C 2.853 -1.136 0.055; S 1.638 -1.566 -1.232; H 3.086 -2.012 0.679; H 2.512 -0.337 0.744; H 3.781 -0.768 -0.407"}}], "run_times": ["ωB97X-D3(BJ) relaxations of a neutral species, with its vibrations, and its single points in four functionals and with spin–orbit coupling, and its ions at that structure, its Hartree–Fock orbitals and its dipole in small fields, in PySCF, 2 runs (11 to 16 atoms): 681 to 1,044 s each on 8 vCPUs (AMD EPYC, Intel Xeon).", "CCSD(T) in a quadruple-zeta basis, in PySCF, 6 runs (16 atoms): 872 to 11,550 s each on 32 vCPUs (AMD EPYC, Intel Xeon).", "search over the ions' shapes, conformers and spins, with the learned potential OrbMol-v2, 3 runs (5 to 16 atoms): 27 to 91 s each on 4 vCPUs (AMD EPYC).", "ωB97X-D3(BJ) relaxations of a cation, with its vibrations, and its single points in four functionals and with spin–orbit coupling, in PySCF, 3 runs (11 to 16 atoms): 489 to 1,926 s each on 8 vCPUs (AMD EPYC).", "ωB97X-D3(BJ) relaxations of an anion, with its vibrations, and its single points in four functionals and with spin–orbit coupling, in PySCF, 2 runs (11 to 16 atoms): 1,447 to 1,771 s each on 8 vCPUs (AMD EPYC, Intel Xeon).", "CCSD(T) in a quadruple-zeta basis, in PySCF, 6 runs (11 atoms): 189 to 1,949 s each on 16 vCPUs (AMD EPYC).", "ωB97X-D3(BJ) relaxations of a neutral species, with its vibrations, and its single points in four functionals and with spin–orbit coupling, and its ions at that structure, its Hartree–Fock orbitals and its dipole in small fields, in PySCF (5 atoms): 114 s on 4 vCPUs (AMD EPYC).", "CCSD(T) in a quadruple-zeta basis, in PySCF, 3 runs (5 atoms): 12 to 41 s each on 4 vCPUs (AMD EPYC).", "ωB97X-D3(BJ) relaxations of a cation, with its vibrations, and its single points in four functionals and with spin–orbit coupling, in PySCF (5 atoms): 112 s on 4 vCPUs (AMD EPYC).", "ωB97X-D3(BJ) relaxations of an anion, with its vibrations, and its single points in four functionals and with spin–orbit coupling, in PySCF (5 atoms): 72 s on 4 vCPUs (AMD EPYC)."]}